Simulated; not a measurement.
{"formula": "SrHfVO5", "space_group": "C2/c", "property": "electronic permittivity and Born charges", "method": {"name": "HSE06 perturbation theory, with the ions held, on the structure from r²SCAN+U (U = 1 eV on V), in its magnetic order", "program": "dft", "known_error": "In our tests of HSE06 on 15 magnetic insulators, beside four in which it gave no value or didn't finish, the electronic permittivity was typically 6% from the measured one, and no crystal's mean error was much over 10%, except in two compounds of Eu, whose values were 20 and 51% too high."}, "notes": ["The indices and the reflectance, at normal incidence, hold well below the gap and above the vibrations, and the polarisability is by Clausius and Mossotti's relation. A single permittivity is a mean over directions, and the single index and the reflectance follow from the mean electronic permittivity. The principal indices are listed lowest first, and the birefringence is their spread.", "Tensors have x along a and y in the plane of a and b, and a Born tensor is that of the atom at its site's listed position, with a row for each direction of the field. An element's sites are numbered in the structure's order.", "The structure's stability wasn't tested in HSE06.", "The values leave out spin–orbit coupling.", "The remaining notes are on the crystal's structure and ground state.", "r²SCAN+U can choose the wrong magnetic order, or give one to a crystal that really has none.", "A U can give moments to a compound with one d electron that really has none, as it does the metal SrVO₃, and VO₂, whose ions really pair."], "caution": "Some of these results are doubtful; see the notes after them.", "values": {"electronic_permittivity": 3.83, "refractive_index": 1.96, "principal_refractive_indices": [1.911, 1.964, 1.997], "birefringence": 0.086, "reflectance_below_the_gap": 0.105, "electronic_polarisability_Å3_per_formula_unit": 13.1, "electronic_permittivity_tensor": [[3.67, 0, 0.05], [0, 3.99, 0], [0.05, 0, 3.84]], "born_charges_e": [{"site": "Sr", "mean": 2.55, "tensor": [[2.53, 0, 0.03], [0, 2.85, 0], [-0.09, 0, 2.27]]}, {"site": "Hf", "mean": 5.82, "tensor": [[5.38, 0.75, -0.61], [0.76, 5.67, 0.05], [0.62, 0.22, 6.39]]}, {"site": "V", "mean": 4.11, "tensor": [[3.95, 0, 0.62], [0, 4.45, 0], [-0.16, 0, 3.92]]}, {"site": "O1", "mean": -2.81, "tensor": [[-1.92, 0, 1.22], [0, -2.28, 0], [1.02, 0, -4.24]]}, {"site": "O2", "mean": -2.41, "tensor": [[-2.09, 0.79, 0.54], [0.6, -3.03, -1.11], [0.37, -1.08, -2.11]]}, {"site": "O3", "mean": -2.42, "tensor": [[-2.89, -1.13, -1.17], [-1.06, -2.32, -0.81], [-1.07, -0.79, -2.06]]}]}, "structure": {"cell": {"a": 6.863, "b": 9.468, "c": 7.537, "beta": 112.28}, "sites": [["Sr", "4e", 0, 0.3279, 0.25], ["Hf", "4a", 0, 0, 0], ["V", "4e", 0, 0.6792, 0.25], ["O", "4e", 0, 0.0733, 0.25], ["O", "8f", 0.0953, 0.2053, 0.61], ["O", "8f", 0.1785, 0.4412, 0.915]], "relaxed_in": "r²SCAN+U (U = 1 eV on V)", "starting_structure": "a calculated one from the Alexandria database"}, "ground_state": {"method": "r²SCAN+U", "program": "dft", "energy_above_hull_meV_per_atom": 66, "magnetic_order": "ferromagnetic", "kind_of_order_is_decided_in_this_method": false}, "notes_on_the_results": {"notes": ["Where the gap without exact exchange is narrow or closed, as it is here, HSE06's electronic permittivity can be far off.", "The remaining notes are on the crystal's structure and ground state.", "The magnetic order is undecided, since the lowest states are too close to rank with confidence.", "The gap depends on the order: in r²SCAN+U and on the same k-points, another state, with opposed spins and no net moment, has a gap that is 0.31 eV wider."]}, "run_times": {"this_property": ["HSE06 single point (16 atoms, 45 k-points, spin-polarised): 7.0 min on 16 vCPUs (Intel Xeon).", "HSE06 DFPT permittivity and Born charges with their ground state (16 atoms, 45 k-points, further k-points of its own for the field's response, spin-polarised): 14 min on 32 vCPUs (Intel Xeon).", "Together these used 9.1 vCPU-hours."]}}